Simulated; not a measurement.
{"formula": "ScMo5", "space_group": "C2/m", "property": "plasma frequency and Fermi velocity", "method": {"name": "r²SCAN", "program": "The DFT code and BoltzTraP2 26.3.1", "known_error": "In our tests on 28 metals, its plasma frequencies missed the measured ones by 13% in the median and were mostly too high, most of all in the magnets Fe and FeSn, at 1.7 and 2.6 times the measured."}, "notes": ["BoltzTraP2 interpolated the bands from 1527 irreducible k-points. The sums over the Fermi surface are at 300 K, without spin–orbit coupling. The plasma frequency is Drude's, unscreened. All electrons are taken to have one mean free path λ, which isn't calculated. Correlations that make electrons heavier are left out."], "caution": "The crystal's structure or ground state is in some doubt; see the notes after the results.", "structure": {"cell": {"a": 10.158, "b": 3.178, "c": 6.367, "beta": 108.51}, "sites": [["Sc", "2a", 0, 0, 0], ["Mo", "2c", 0, 0, 0.5], ["Mo", "4i", 0.3266, 0, 0.1699], ["Mo", "4i", 0.3266, 0, 0.6558]], "relaxed_in": "r²SCAN", "starting_structure": "a calculated one from the Alexandria database"}, "values": {"plasma_frequency_eV": 5.62, "rms_fermi_velocity_1e5_m_per_s": 5.58, "resistivity_times_mean_free_path_1e-16_ohm_m2": 9.32, "lowest_plasma_frequency_eV": 4.44, "highest_plasma_frequency_eV": 6.23, "resistivity_times_mean_free_path_along_best_axis_1e-16_ohm_m2": 7.86, "resistivity_times_mean_free_path_along_worst_axis_1e-16_ohm_m2": 14.4}, "ground_state": {"method": "r²SCAN", "program": "dft", "energy_above_hull_meV_per_atom": 43, "magnetic_order": "none"}, "notes_on_the_results": {"notes": ["The plasma frequency is 6.23 eV along b, 6.01 at 6° from c and 4.44 at 6° from the normal to the bc plane, with a root mean square of 5.62. On their own k-mesh, these sums have 0.63 states per eV and atom at the Fermi level.", "The resistivity times λ is 7.86 × 10⁻¹⁶ Ω m² at 2° from c, 7.98 along b and 14.4 at 2° from the normal to the bc plane, with a harmonic mean of 9.32.", "The remaining notes are on the crystal's structure and ground state.", "Another structure of this formula, one from Alexandria in space group Cmmm, lies 21 meV per atom below the crystal."]}, "run_times": {"this_property": ["r²SCAN single point with band energies, 5 runs (6 atoms, 480 k-points): from 8 s (bands at 320 k-points) to 16 s (bands at 1,527 k-points) on 16 vCPUs (AMD EPYC), summing to 52 s.", "BoltzTraP2, band interpolation and Boltzmann transport, 3 runs (6 atoms, 6 bands): from 7 s (239 irreducible k-points) to 14 s (1,527 irreducible k-points) on 4 vCPUs, summing to 28 s.", "Together these used 16 vCPU-minutes."]}}